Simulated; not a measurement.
{"formula": "BaYCuO3", "space_group": "Cmcm", "property": "band gap under pressure", "method": {"name": "r²SCAN, from cells of slightly less and more volume with the shape and atoms relaxed, at 0 K", "program": "dft", "known_error": "In our tests of r²SCAN on nine mostly stiff crystals without moments, the gap's dE/d ln V was on average 1.0 eV from the measured one and its dE/dP 7 meV per GPa, though a soft crystal's error per GPa can be many times that."}, "notes": ["The remaining notes are on the crystal's structure and ground state.", "r²SCAN binds monovalent Cu in oxides too weakly against divalent Cu and the metal, by about 0.1 eV for each Cu atom in our test against measurement. So it makes Cu₂O unstable against CuO and Cu, though the real one is stable.", "r²SCAN puts Cu's and Ag's filled d levels too high, so such a compound's gap is typically 0.8 to 1.5 eV too narrow, and can close."], "caution": "Some of these results are doubtful; see the notes after them.", "structure": {"cell": {"a": 3.701, "b": 13.165, "c": 8.389}, "sites": [["Ba", "4c", 0, 0.3061, 0.25], ["Y", "4a", 0, 0, 0], ["Cu", "4c", 0, 0.606, 0.25], ["O", "4c", 0, 0.9373, 0.25], ["O", "8f", 0, 0.3902, 0.5354]], "relaxed_in": "r²SCAN", "starting_structure": "a calculated one from the Alexandria database"}, "values": {"gap_slope_with_pressure_meV_per_GPa": 72.8, "gap_slope_with_log_volume_eV": -3.31, "least_direct_gap_slope_with_log_volume_eV": -4.93, "hydrostatic_bulk_modulus_GPa": 45.4}, "ground_state": {"method": "r²SCAN", "program": "dft", "energy_above_hull_meV_per_atom": 83, "band_gap_eV": 3.19, "magnetic_order": "none"}, "notes_on_the_results": {"notes": ["With 2% less and more volume (steps of 0.02 in ln V), and the shape and atoms relaxed, the pressure changes by +0.95 and −0.87 GPa, which is a bulk modulus of 45.4 GPa. Each 1% of volume changes a by 0.25%, b by 0.74% and c by 0.01%.", "The r²SCAN gap changes by +66 meV when squeezed and by −67 meV when stretched, so dE/d ln V is −3.31 eV and dE/dP is 72.8 meV per GPa.", "The least direct gap changes by +94 meV when squeezed and by −103 meV when stretched, so its dE/d ln V is −4.93 eV and its dE/dP is 108.7 meV per GPa.", "In this method a strain lowers the structure's energy, so it is mechanically unstable, and these results are for it with its symmetry kept."]}, "run_times": {"this_property": ["r²SCAN relaxation in a fixed cell, 6 runs (12 atoms, 240 k-points): from 10 s to 25 s (both of those: 4 steps) on 16 vCPUs, summing to 95 s.", "r²SCAN single point with band energies, 3 runs (12 atoms, 48 k-points): from 18 s (bands at 51 k-points) to 18 s (bands at 50 k-points) on 4 vCPUs (Intel Xeon), summing to 54 s.", "Together these used 29 vCPU-minutes."]}}